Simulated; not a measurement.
{"formula": "NaMnIn2Cl5", "space_group": "Cmc2_1", "property": "Bader charges", "method": {"name": "r²SCAN+U+rVV10 (U = 1.7 eV on Mn), with Bader's analysis of the density", "program": "our DFT code", "known_error": "In our tests on over 100 crystals, our DFT code's and VASP's mean charges of an element differed by 0.01 e in the median, and by about 0.3 e at most, in perchlorates, where our DFT code's match a calculation with all the electrons."}, "notes": ["Sites are numbered by element in the order of the structure's list, and are given only where an element's atoms differ by 0.05 e or more.", "A Bader charge is not an oxidation state: in a salt it's usually smaller, and in an alloy it also counts how the atoms share the space.", "Our own script averages the atoms' charges, and gives any maximum of the density on a bond between two like atoms of a non-metal or metalloid to those atoms.", "The remaining notes are on the crystal's structure and ground state.", "In our tests on five chlorides and bromides, the gap in r²SCAN with a U was up to 1.5 eV too narrow.", "r²SCAN+U+rVV10 can choose the wrong magnetic order, or give one to a crystal that really has none."], "caution": "The crystal's structure or ground state is in some doubt; see the notes after the results.", "structure": {"cell": {"a": 4.047, "b": 17.22, "c": 13.424}, "sites": [["Na", "4a", 0, 0.2128, 0], ["Mn", "4a", 0, 0.4787, 0.4373], ["In", "4a", 0, 0.1106, 0.6754], ["In", "4a", 0, 0.1583, 0.2909], ["Cl", "4a", 0, 0.0477, 1.0345], ["Cl", "4a", 0, 0.2813, 0.6397], ["Cl", "4a", 0, 0.3391, 0.3738], ["Cl", "4a", 0, 0.3795, 0.9977], ["Cl", "4a", 0, 0.4765, 0.7679]], "relaxed_in": "r²SCAN+U+rVV10 (U = 1.7 eV on Mn)", "starting_structure": "a calculated one from the Alexandria database"}, "values": {"mean_charges_e": {"Na": 0.88, "Mn": 1.43, "In": 0.79, "Cl": -0.78}, "charges_of_unlike_sites_e": {"Cl1": -0.75, "Cl2": -0.8, "Cl3": -0.81, "Cl4": -0.79, "Cl5": -0.75}, "mean_basin_volumes_Å3": {"Na": 9.3, "Mn": 12.8, "In": 28.9, "Cl": 30.8}}, "ground_state": {"method": "r²SCAN+U+rVV10", "program": "our DFT code", "energy_above_hull_meV_per_atom": 48, "magnetic_order": "antiferromagnetic"}, "notes_on_the_results": {"notes": ["The remaining notes are on the crystal's structure and ground state.", "The crystal's relaxation moved far from the starting structure."]}, "run_times": {"this_property": ["Our DFT code, r²SCAN+U+rVV10 single point with Bader charges (36 atoms, 48 k-points, spin-polarised): 2.9 min on 16 vCPUs (Intel Xeon)."]}}